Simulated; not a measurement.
{"formula": "Mg2Sn2AsP3", "space_group": "C2", "property": "surface energy and band edges", "of": {"face": "(1 1 -1)", "terminations": ["MgSnP2, with MgSnAsP at 2.10 Å beneath it as cut", "MgSnAsP, with MgSnP2 at 2.10 Å beneath it as cut"]}, "method": {"name": "r²SCAN+rVV10 on a slab, with HSE06 for the band edges that are marked so", "program": "dft", "known_error": "In our tests on ten faces, ionisation energies were on average 0.4 eV off in HSE06 and 0.8 in r²SCAN, and up to 1.1 and 1.7 too low (MgO), and seven faces' affinities 0.3 and 0.4 eV off on average, and up to 0.9 and 1.2; the surface energy is untested."}, "notes": ["The band edges are the crystal's own, and leave out the face's states in the gap, which either side may hold.", "The cut breaks 4.1 Sn–P (2.52 Å), 2.1 Mg–As (2.60 Å) and 2.1 Mg–P (2.54 Å) bonds per nm², for the two new faces together.", "The slab's two sides differ, so its energy and stress are their means, and any pair of numbers is in the order of the terminations.", "The slab is bare and stoichiometric. A learned potential (PET-OMat) chose its cut and starting positions, from which r²SCAN+rVV10 relaxed it, with its middle held. A reconstruction may have been missed.", "The values leave out spin–orbit coupling.", "The remaining notes are on the crystal's structure and ground state.", "The gap in r²SCAN+rVV10 is typically 20 to 30% too narrow, by our tests."], "values": {"mean_surface_energy_J_per_m2": 0.87, "ionisation_energy_eV": [5.62, 5.47], "electron_affinity_eV": [4.04, 3.9], "ionisation_energy_hse06_eV": [5.81, 5.66], "electron_affinity_hse06_eV": [3.9, 3.75], "empty_surface_states_below_conduction_bottom_eV": 0.41, "mean_tensile_surface_stress_averaged_over_directions_N_per_m": 0.5, "outer_atoms_move_out_from_slab_middle_A": [{"Sn": -0.42, "P": {"least": 0.1, "greatest": 0.26}, "Mg": -0.31}, {"Mg": -0.39, "Sn": -0.45, "P": 0.31, "As": 0.16}]}, "structure": {"cell": {"a": 12.981, "b": 5.911, "c": 5.949, "beta": 117.08}, "sites": [["Mg", "4c", 0.129, 0, 0.871], ["Sn", "4c", 0.1257, 0.4899, 0.3791], ["As", "2a", 0, 0.7481, 0], ["P", "2b", 0, 0.2456, 0.5], ["P", "4c", 0.2496, 0.2421, 0.2555]], "relaxed_in": "r²SCAN+rVV10", "starting_structure": "a calculated one from the Open Quantum Materials Database", "slab": {"atoms": 40, "thickness_A": 21.0, "surface_cell": {"a": 7.13, "b": 7.15, "gamma": 108.1}}}, "ground_state": {"method": "r²SCAN+rVV10", "program": "dft", "energy_above_hull_meV_per_atom": 2, "magnetic_order": "none"}, "notes_on_the_results": {"notes": ["Another cut of this face gives 0.88 J/m², as the mean of its two sides."]}, "run_times": {"this_property": ["The learned potential PET-OMat, first guess at the structure, which DFT may not use (8 atoms): 17 s on 4 vCPUs (AMD EPYC).", "The learned potential PET-OMat, screening and relaxations of candidate slabs, 3 runs (at most 128 atoms): from 57 s (1 face) to 4.1 min (15 faces) on 16 vCPUs, summing to 6.0 min.", "r²SCAN+rVV10 single point, 14 runs: from 6 s (8 atoms, 54 k-points) to 2.8 min (64 atoms, 6 k-points, cell with vacuum) on 4 vCPUs, summing to 13 min.", "r²SCAN+rVV10 single point, 4 runs: from 10 s (16 atoms, 90 k-points) to 92 s (32 atoms, 80 k-points, cell with vacuum) on 16 vCPUs, summing to 2.5 min.", "r²SCAN+rVV10 single point, 3 runs: from 4 s (8 atoms, 1,040 k-points) to 9 s (64 atoms, 40 k-points, cell with vacuum) on one H100 GPU, summing to 18 s.", "r²SCAN+rVV10 relaxation in a fixed cell, 2 runs (cell with vacuum, 5 steps): 84 s (24 atoms, 9 k-points) and 4.4 min (48 atoms, 6 k-points) on 4 vCPUs (Intel Xeon).", "r²SCAN+rVV10 relaxation in a fixed cell, 3 runs (cell with vacuum): from 16 s (24 atoms, 9 k-points, 5 steps) to 92 s (48 atoms, 6 k-points, 6 steps) on 16 vCPUs, summing to 2.5 min.", "r²SCAN+rVV10 single point with band energies (40 atoms, 9 k-points, bands at 20 k-points, cell with vacuum): 34 s on 16 vCPUs (AMD EPYC).", "r²SCAN+rVV10 single point with band energies (8 atoms, 32 k-points, bands at 1 k-point): 5 s on 4 vCPUs (Intel Xeon 6975P-C).", "HSE06 single point with band energies (8 atoms, 48 k-points, bands at 2 k-points): 37 s on 16 vCPUs (Intel Xeon).", "r²SCAN+rVV10 single point with band energies (8 atoms, 48 k-points, bands at 1 k-point): 6 s on 4 vCPUs (Intel Xeon 6975P-C).", "r²SCAN+rVV10 single point with band energies, 5 runs (cell with vacuum): from 71 s (40 atoms, 9 k-points, bands at 20 k-points) to 5.1 min (64 atoms, 15 k-points, bands at 18 k-points) on 16 vCPUs, summing to 13 min.", "r²SCAN+rVV10 single point, 4 runs: from 26 s (24 atoms, 4 k-points, cell with vacuum) to 75 s (40 atoms, 9 k-points, cell with vacuum) on 4 vCPUs (Intel Xeon), summing to 2.8 min.", "r²SCAN+rVV10 single point, 12 runs (cell with vacuum): from 8 s (48 atoms, 3 k-points) to 3.4 min (32 atoms, 100 k-points) on 16 vCPUs, summing to 9.5 min.", "r²SCAN+rVV10 single point (8 atoms, 1,200 k-points): 4 s on one H100 GPU.", "HSE06 single point, 6 runs (cell with vacuum): from 25 s (24 atoms, 4 k-points) to 4.2 min (48 atoms, 6 k-points) on 16 vCPUs, summing to 10 min.", "r²SCAN+rVV10 relaxation in a fixed cell, 7 runs (cell with vacuum): from 23 s (48 atoms, 6 k-points, 6 steps) to 3.3 min (64 atoms, 8 k-points, 7 steps) on 16 vCPUs, summing to 10 min.", "Together these used 16 vCPU-hours and 21 s of an H100.", "These runs were for 8 cuts of its faces together."]}}